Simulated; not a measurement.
{"formula": "Al6C3N2", "space_group": "R-3m", "property": "point defect", "of": {"defect": "C on N's site"}, "method": {"name": "r²SCAN supercell at one k-point, searched from several starting structures in PBEsol, relaxed in VASP, given its energies by single points in our DFT code, corrected for its size, and set against HSE06's band edges", "program": "VASP 6.6.1 for the supercells' structures, with our DFT code for their energies, our DFT code for the band edges and the permittivity, and pydefect 0.10.1 for the correction", "known_error": "This sort of defect wasn't checked systematically, but donors' levels deeper than 0.1 eV were 0.4 eV from measured ones on average, and anion vacancies' 0.6 eV; formation energies were 0.5 eV off for Schottky and Frenkel pairs, nearly all in halides, and a like calculation of neutral oxygen vacancies was 0.8 eV off; those tests had no host whose gap r²SCAN closes. All those tests but the oxygen vacancies' had VASP's energies for the supercells, and not our DFT code's. The cells weren't relaxed again in our DFT code, which would usually change the energies only slightly."}, "notes": ["Charges from +1 to −1 were calculated, in a supercell of 99 atoms whose images lie 9.8 Å apart. There, at one mean-value k-point, away from Γ, VASP relaxed six defect structures with PBEsol, and then, with r²SCAN, the best at each charge that the defect held. A relaxation stops, often at its first step in the second functional, once it is predicted to gain under 4 meV more in the first or 8 meV in the second, and that gain is counted. One that runs out of steps may have up to 50 meV left. The size correction (after Kumagai and Oba) uses a static permittivity of 12.2 to 13.2 by axis, from our DFT code's perturbation theory with r²SCAN. That functional gives this crystal next to no gap, so the permittivity is a rough one, from a coarse k-mesh that avoids the points of high symmetry, and with the response to a field in HSE06."], "caution": "Some of these results are doubtful; see the notes after them.", "structure": {"cell": {"a": 3.257, "c": 40.257}, "sites": [["Al", "6c", 0, 0, 0.0873], ["Al", "6c", 0, 0, 0.1893], ["Al", "6c", 0, 0, 0.3087], ["C", "3a", 0, 0, 0], ["C", "6c", 0, 0, 0.1349], ["N", "6c", 0, 0, 0.2636]], "relaxed_in": "r²SCAN", "starting_structure": "a measured one from the Crystallography Open Database"}, "values": {"host_band_gap_eV": 0.41, "stable_charges": [0, -1], "further_charges_may_be_stable": true, "transition_levels": [{"charges": "0/-1", "above_valence_band_eV": null, "below_conduction_band_eV": null}], "formation_energy_with_fermi_level_at_valence_band_top_eV": {"0": null, "-1": 0.27}, "formation_energy_with_fermi_level_in_mid_gap_eV": 0.06, "growth_for_these_energies": {"favours_the_defect": "most", "chemical_potentials_from_elements_at_0_K_eV": {"C": 0.0, "N": -2.88}, "in_equilibrium_with": ["the phases into which the crystal would decompose, in its place", "elemental C", "solid Al₄C₃ from the Materials Project"]}, "opposite_growth": {"chemical_potentials_from_elements_at_0_K_eV": {"C": -0.51, "N": -3.26}, "in_equilibrium_with": ["the phases into which the crystal would decompose, in its place", "elemental Al", "solid AlN from the Materials Project"], "adds_to_formation_energy_eV": 0.13}}, "ground_state": {"method": "r²SCAN", "program": "our DFT code", "energy_above_hull_meV_per_atom": 101, "magnetic_order": "none"}, "notes_on_the_results": {"notes": ["Aligned by the mean electrostatic potential, HSE06's valence-band top lies 0.47 eV below r²SCAN's, and its conduction-band bottom 0.08 eV below r²SCAN's, whose gap is 0.02 eV with the supercell's settings. Since its bands meet or nearly do, r²SCAN's edges needn't be the same states as HSE06's, so whatever rests on them is rough. Unless it is said below, a deep level stays put while those edges move, so its depth changes by that edge's shift.", "The formation energies and levels are from single points in our DFT code with r²SCAN, at the same k-point, on the structures that VASP relaxed: the perfect cell's and the defect's at a charge of −1. The elements' energies are our DFT code's too, as the chemical potentials are. The structures, the spins, the orbitals that decide which states count and the band masses are VASP's. So are r²SCAN's own gap and band edges above.", "The level (0/−1) isn't settled: at a charge of 0, not every starting structure settled in the search for a distortion that traps its hole. It isn't known whether the defect can turn positive.", "At a charge of −1, it has 4 Al at 1.85 to 2.00 Å, where N had 4 Al at 1.81 to 2.01 Å.", "These energies put the crystal 101 meV per atom above its competing phases of other formulas, so it is taken as level with them, which narrows the chemical potentials' range or fixes them.", "These further numbers aren't settled. With a calculated band mass of 1.9 free-electron masses, a hydrogen-like model would bind the hole at a charge of 0 by roughly 0.16 eV.", "These numbers aren't settled, and are only for information. With the Fermi level at the valence-band top, the formation energy came out at 0.11 eV or less at a charge of 0. A bound isn't a run's energy, but that of the next charge with a weakly bound carrier added.", "N₂ is taken as no richer than at 1000 K and 1 bar, and all else is at 0 K. With the Fermi level less than 0.14 eV below the conduction-band bottom its energy is below zero, so it would form until it had pushed the Fermi level back. No growth is in equilibrium with so unstable a crystal. Its own atoms' chemical potentials are on average 0.10 eV higher than those that are used, and one element's may be several times that, which would shift the formation energies, but not the levels.", "With so narrow a gap in r²SCAN the bands are far from parabolic, so the band mass is rough, and so is a shallow level's depth. Only the nearest neighbours are listed, so longer bonds may be left out.", "The remaining notes are on the crystal's structure and ground state.", "The ground state's bands, in r²SCAN, touch or overlap only slightly, and that functional can close a real gap."]}, "run_times": {"this_property": ["Our DFT code, r²SCAN single point, 3 runs: from 5 s (11 atoms, 100 k-points) to 26 s (99 atoms, 1 k-point) on 4 vCPUs, summing to 53 s.", "Our DFT code, HSE06 single point (11 atoms, 128 k-points): 14 s on 16 vCPUs (AMD EPYC).", "Our DFT code, r²SCAN single point with band energies (11 atoms, 196 k-points, bands at 4 k-points): 6 s on 4 vCPUs (AMD EPYC).", "Our DFT code, r²SCAN DFPT permittivity and Born charges with their ground state (11 atoms, 100 k-points): 41 s on 16 vCPUs (AMD EPYC).", "Our DFT code, HSE06 DFPT permittivity and Born charges with their ground state (11 atoms, 100 k-points): 31 min on 16 vCPUs (AMD EPYC).", "Our DFT code, r²SCAN DFPT Γ-point phonons with their ground state (11 atoms, 100 k-points): 2.1 min on 16 vCPUs (AMD EPYC).", "pydefect, finite-size charge corrections, 5 runs: 3 s each on 4 vCPUs (AMD EPYC), summing to 15 s.", "Its runs, timed or not, include those on the perfect crystal, and any on an element, but not those behind its hull of competing phases."]}}